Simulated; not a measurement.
{"formula": "Ba2Ag4Zn3Sn", "space_group": "P-4m2", "property": "Mössbauer parameters", "of": {"nucleus": "119Sn"}, "method": {"name": "r²SCAN", "program": "dft", "known_error": "In our tests its isomer shifts missed 27 measured ones by 0.12 mm/s on average, and its splittings were typically a quarter off, and too large for tin(II)."}, "notes": ["The parameters are for atoms at rest. Velocities are for the γ ray of 23.87 keV. The splitting has the sign of eQVzz, for the excited level's tabulated quadrupole moment Q of −132 mb (Stone, IAEA, INDC(NDS)-0833, 2021).", "The isomer shift is against CaSnO₃ or SnO₂, from the density at the nucleus by a straight line that is fitted to the measured shifts of 27 sites. How well it ranks similar crystals hasn't been tested.", "Spin–orbit coupling is left out, which can move the gradients at and beside Sn. In our tests it moved some heavy elements' by next to nothing, and Bi's in Bi₂Se₃ by over half."], "values": {"sites": {"Sn": {"isomer_shift_mm_per_s": 2.05, "quadrupole_splitting_mm_per_s": 0.91, "Vzz_1e21_V_per_m2": -11.0, "asymmetry": 0, "Vzz_axis": "along c"}}}, "structure": {"cell": {"a": 4.722, "c": 10.812}, "sites": [["Ba", "2g", 0, 0.5, 0.2442], ["Ag", "1a", 0, 0, 0], ["Ag", "1b", 0.5, 0.5, 0], ["Ag", "2g", 0, 0.5, 0.6378], ["Zn", "1c", 0.5, 0.5, 0.5], ["Zn", "2g", 0, 0.5, 0.8841], ["Sn", "1d", 0, 0, 0.5]], "relaxed_in": "r²SCAN", "starting_structure": "a calculated one from the Alexandria database"}, "ground_state": {"method": "r²SCAN", "program": "dft", "energy_above_hull_meV_per_atom": 84, "magnetic_order": "none"}, "notes_on_the_results": {"notes": ["By Löwdin's projections, Sn's valence shell holds 1.56 s and 3.32 p electrons, of which the p orbital along the axis of Vzz holds 1.12 electrons, and the two across it 1.10 each on average. These counts move charge from anions to cations, so they compare only between sites with like neighbours, and to about 0.03 electron. In our tests an imbalance of under 0.2 electron followed the gradient poorly. In a few test crystals an s electron was worth about +3.6 mm/s of shift, and a p electron −0.4."]}, "run_times": {"this_property": ["r²SCAN single point with electric field gradients (10 atoms, 1,620 k-points): 27 s on 16 vCPUs (AMD EPYC).", "r²SCAN single point with electric field gradients (10 atoms, 768 k-points): 56 s on 4 vCPUs (AMD EPYC).", "r²SCAN single point (10 atoms, 384 k-points): 49 s on 4 vCPUs (AMD EPYC).", "Together these used 14 vCPU-minutes."]}}